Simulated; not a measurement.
{"formula": "V7Sn", "space_group": "I4/mmm", "property": "relaxed structure and formation energy", "method": {"name": "r²SCAN", "program": "dft", "known_error": "On magnetic metals in our tests, it missed measured formation enthalpies by 0.08 eV per atom and volumes by 2% on average. Its competing phases and elements may have used one too. Put on one zero, their energies agreed within 0.13 meV per atom in nine of ten, but about one magnetic run in fifty ended in another state."}, "notes": ["A learned potential took the relaxation's first steps, and DFT finished it. No distortion of lower symmetry was looked for, except any that an order of spins or orbitals brings, so the crystal may be unstable against one.", "The values with spin–orbit coupling rest on a further run, with no atom moved and the spins started along c. All the others leave it out.", "The hull is built from a list of measured and predicted phases of these elements, in the same method. Most of those were relaxed by a learned potential and then loosely by DFT, which in a few left the potential's cell as it was.", "In our tests the cohesive energies of 22 transition metals missed by 0.4 eV per atom on average, and a compound carries its elements' errors in proportion.", "The states at the Fermi level are averaged over about 0.1 eV.", "A label such as V1 counts that element's sites, in the structure's order.", "The formation energy is relative to bcc V and grey Sn.", "r²SCAN puts grey tin, the reference for Sn, about 0.1 eV per atom too far below white tin, the metal (against the real difference in Mehl et al., arXiv:2010.07168). So a metal's formation energy can be about 0.1 eV too high for each Sn atom, as our fit to measured intermetallics also finds, with a wide scatter. That changes its energy above the hull only where elemental Sn is a competing phase.", "r²SCAN can give a metal moments that are too large, or that the real one lacks, and can choose the wrong order."], "caution": "Some of these results are doubtful; see the notes after them.", "values": {"formation_energy_eV_per_atom": -0.064, "energy_above_hull_meV_per_atom": 10, "cohesive_energy_eV_per_atom": 4.56, "band_gap_eV": 0.0, "states_at_fermi_level_per_eV_per_atom": 0.94, "unenhanced_sommerfeld_coefficient_mJ_per_K2_per_mol_of_atoms": 2.21, "density_g_per_cm3": 6.82, "volume_Å3_per_atom": 14.47, "magnetic_order": "ferrimagnetic", "kind_of_order_is_decided_in_this_method": false, "net_moment_μB_per_formula_unit": 0.68, "formation_energy_with_spin_orbit_eV_per_atom": -0.064, "band_gap_with_spin_orbit_eV": 0.0, "states_at_fermi_level_with_spin_orbit_per_eV_per_atom": 0.94, "dimensions_of_bonding": 3, "is_polar": false, "nearest_neighbours_Å": {"V–V": 2.56, "V–Sn": 2.76}, "neighbours": {"V1": "10 V (8 at 2.76 and 2 at 3.09 Å) and 4 Sn at 3.05 Å", "V2": "13 V (8 at 2.56 to 2.58 and 5 at 3.05 to 3.09 Å) and 1 Sn at 3.14 Å", "V3": "11 V at 2.56 to 3.05 Å and 2 Sn at 2.76 Å", "Sn": "14 V (8 at 2.76, 4 at 3.05 and 2 at 3.14 Å)"}, "lowest_mixture_of_other_formulas": [{"formula": "V3Sn", "space_group": "Pm-3n", "share_of_atoms": 0.5, "formation_energy_eV_per_atom": -0.147, "structure_is_from": "the Materials Project"}, {"formula": "V", "share_of_atoms": 0.5}], "energy_above_that_mixture_meV_per_atom": 10}, "structure": {"cell": {"a": 4.309, "c": 12.468}, "sites": [["V", "2a", 0, 0, 0], ["V", "4e", 0, 0, 0.248], ["V", "8g", 0, 0.5, 0.1378], ["Sn", "2b", 0, 0, 0.5]], "relaxed_in": "r²SCAN", "before_relaxation": {"source": "a calculated one from the Alexandria database", "space_group": "I4/mmm", "cell": {"a": 4.316, "c": 12.407}, "sites": [["V", "2a", 0, 0, 0], ["V", "4e", 0, 0, 0.2479], ["V", "8g", 0, 0.5, 0.1377], ["Sn", "2b", 0, 0, 0.5]]}}, "notes_on_the_results": {"notes": ["Another structure of this formula, one from our own calculations in space group Pmma, lies 3 meV per atom below the crystal, which counts as a tie, and its volume is about 2% smaller.", "The relaxed crystal is itself among the listed phases, one from Alexandria.", "The magnetic order is undecided, since most of the net moment is that of V spins, alone or in chains or layers, on which the other spins' couplings largely cancel, and no order was obtained that differs only in that these alternate.", "In its magnetic order, a distortion strains the crystal by up to 0.4%, which is averaged out in the structure that is given."]}, "run_times": {"relaxation_and_ground_state": ["The learned potential PET-OMat, first guess at the structure, which DFT may not use (8 atoms): 13 s on 4 vCPUs (AMD EPYC).", "r²SCAN single point, 20 runs: from 7 s (8 atoms, 400 k-points, light settings) to 31 s (8 atoms, 800 k-points, spin-polarised) on 4 vCPUs (AMD EPYC), summing to 6.7 min.", "r²SCAN single point, 10 runs (spin-polarised): from 13 s to 38 s (both of those: 16 atoms, 200 k-points, light settings) on 16 vCPUs, summing to 3.0 min.", "r²SCAN relaxation, 4 runs (8 atoms, 400 k-points, spin-polarised): from 11 s (5 steps) to 18 s (6 steps) on 16 vCPUs (AMD EPYC), summing to 58 s.", "r²SCAN single point, 12 runs (spin-polarised): from 32 s (8 atoms, 72 k-points) to 3.1 min (8 atoms, 400 k-points, light settings) on 4 vCPUs (AMD EPYC), summing to 20 min.", "r²SCAN single point with band energies (8 atoms, 768 k-points, bands at 306 k-points, spin-polarised): 28 s on 16 vCPUs (AMD EPYC).", "r²SCAN single point with density of states (8 atoms, 147 k-points, 1,176-point k-mesh for the density of states, spin-polarised): 12 s on 16 vCPUs (AMD EPYC).", "r²SCAN+SOC single point with density of states (8 atoms, 147 k-points, 1,176-point k-mesh for the density of states): 91 s on 16 vCPUs (AMD EPYC).", "Together these used 3.4 vCPU-hours."]}}